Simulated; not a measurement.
{"formula": "YFeO3", "space_group": "P6_3/mmc", "property": "magnetic ground state among collinear orders", "method": {"name": "r²SCAN+U (U = 2.5 eV on Fe)", "program": "dft", "known_error": "On oxides and halides with a U in our tests, it told rightly whether a magnet has a net moment or is an antiferromagnet in 158 of 184, missed measured ordered moments by 0.3 μB on average, and gave an order to 10 of 11 that really have none. Its competing phases and elements may have used one too. Put on one zero, their energies agreed within 0.13 meV per atom in nine of ten, but about one magnetic run in fifty ended in another state."}, "notes": ["The moments are spins alone, and a site's is that within a sphere whose radius is about 0.4 of its atom's shortest bond.", "A label such as O1 counts that element's sites, in the structure's order.", "In our tests on oxides, the gap in r²SCAN with a U missed measured ones by 0.5 eV on average, and was about as often too wide as too narrow."], "caution": "Some of these results are doubtful; see the notes after them.", "values": {"magnetic_order": "antiferromagnetic", "kind_of_order_is_decided_in_this_method": true, "net_moment_μB_per_formula_unit": 0.0, "site_moments_μB": {"Fe": [3.87, -3.87], "O1": [0.08, -0.08], "O2": [0.1, -0.1]}, "list_of_orders": [{"order": "spins opposed in 2/3 of the Fe–Fe pairs at 3.54 Å, 1/3 at 6.13 Å and 1/3 at 6.19 Å", "energy_meV_per_magnetic_atom": -139}, {"order": "spins opposed in 2/3 of the Fe–Fe pairs at 3.54 Å, 1/3 at 6.13 Å and 2/3 at 6.19 Å", "energy_meV_per_magnetic_atom": -139}, {"order": "the ground state's order (spins opposed in 2/3 of the Fe–Fe pairs at 3.54 Å, 2/3 at 6.13 Å and 1/3 at 6.19 Å)", "energy_meV_per_magnetic_atom": -139}, {"order": "spins opposed in 2/3 of the Fe–Fe pairs at 3.54 Å, 2/3 at 6.13 Å and half at 6.19 Å", "energy_meV_per_magnetic_atom": -139}, {"order": "parallel spins", "energy_meV_per_magnetic_atom": 0}]}, "structure": {"cell": {"a": 3.526, "c": 11.719}, "sites": [["Y", "2a", 0, 0, 0], ["Fe", "2c", "1/3", "2/3", 0.25], ["O", "2b", 0, 0, 0.25], ["O", "4f", "1/3", "2/3", 0.0856]], "relaxed_in": "r²SCAN+U (U = 2.5 eV on Fe)", "starting_structure": "a calculated one from the Materials Cloud three-dimensional crystals database, as copied in the data set Massive Atomic Diversity"}, "ground_state": {"method": "r²SCAN+U", "program": "dft", "energy_above_hull_meV_per_atom": 43}, "notes_on_the_results": {"notes": ["By their coarse meshes of k-points, the list's energies can be several meV off.", "The crystal lies 43 meV per atom above another structure of this formula, a measured one (COD 2101386) in space group Pnma.", "Spins are opposed in 2/3 of the Fe–Fe pairs at 3.53 Å. The spins form (100) layers 1.0 to 2.0 Å apart, two up and two down.", "This is the lowest state found from nine collinear starts. The list's distances and energies, per Fe, are from rougher runs with fewer k-points, on the structure relaxed from parallel spins. With the two compared states relaxed and with the full k-points, this state lies 147 meV per Fe below parallel spins. The order that is lowest in the list has no final run to set against this one, so the pattern of the opposed spins is in doubt. The list leaves out further states, from −138 up.", "By our own fit to the orders' energies, the Fe–Fe pairs at 3.54 Å favour opposed spins, yet this order has 1/3 of them parallel. So a non-collinear order, which this search leaves out, is likely to be lower on the undistorted crystal, although this order's distortion can make up for that.", "In its magnetic order, a distortion shifts atoms by up to 0.03 Å, which is averaged out in the structure that is given. Before that averaging, Fe has 5 O (2 at 1.93, 1 at 1.99 and 2 at 2.06 Å)."]}}